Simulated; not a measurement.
{"formula": "Ni6RhPd", "space_group": "P4/mmm", "property": "Bader charges", "method": {"name": "r²SCAN, with Bader's analysis of the density", "program": "our DFT code", "known_error": "In our tests on over 100 crystals, our DFT code's and VASP's mean charges of an element differed by 0.01 e in the median, and by about 0.3 e at most, in perchlorates, where our DFT code's match a calculation with all the electrons."}, "notes": ["A Bader charge is not an oxidation state: in a salt it's usually smaller, and in an alloy it also counts how the atoms share the space.", "Our own script averages the atoms' charges, and gives any maximum of the density on a bond between two like atoms of a non-metal or metalloid to those atoms.", "Electrons between the atoms, as in an electride, count as an atom's unless the density has a maximum there.", "The remaining notes are on the crystal's structure and ground state.", "r²SCAN can give a metal moments that are too large, or that the real one lacks, and can choose the wrong order."], "caution": "The crystal's structure or ground state is in some doubt; see the notes after the results.", "structure": {"cell": {"a": 3.599, "c": 7.198}, "sites": [["Ni", "1a", 0, 0, 0], ["Ni", "1b", 0, 0, 0.5], ["Ni", "4i", 0, 0.5, 0.2465], ["Rh", "1c", 0.5, 0.5, 0], ["Pd", "1d", 0.5, 0.5, 0.5]], "relaxed_in": "r²SCAN", "starting_structure": "a calculated one from the Alexandria database"}, "values": {"mean_charges_e": {"Ni": 0.12, "Rh": -0.32, "Pd": -0.4}, "mean_basin_volumes_Å3": {"Ni": 10.7, "Rh": 14.5, "Pd": 14.7}}, "ground_state": {"method": "r²SCAN", "program": "our DFT code", "energy_above_hull_meV_per_atom": 22, "magnetic_order": "ferromagnetic"}, "notes_on_the_results": {"notes": ["The remaining notes are on the crystal's structure and ground state.", "The ground state leaves out spin–orbit coupling, which is strong on Rh, and can change or remove the moments, and with them the order and any gap."]}, "run_times": {"this_property": ["Our DFT code, r²SCAN single point with Bader charges (8 atoms, 968 k-points, spin-polarised): 85 s on 4 vCPUs (AMD EPYC)."]}}